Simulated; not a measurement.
{"formula": "AlIrO4", "space_group": "I4_1md", "property": "relaxed structure and formation energy", "method": {"name": "r²SCAN", "program": "Our DFT code, and our DFT code for spin–orbit coupling, in r²SCAN's locally collinear form", "known_error": "On oxides and halides in our tests, it missed measured formation enthalpies by 0.07 eV per atom and volumes by 1% on average. Its competing phases and elements may have used one too. Put on one zero, their energies agreed within 0.13 meV per atom in nine of ten, but about one magnetic run in fifty ended in another state."}, "notes": ["A learned potential took the relaxation's first steps, and DFT finished it. No distortion of lower symmetry was looked for, except any that an order of spins or orbitals brings, so the crystal may be unstable against one.", "The values with spin–orbit coupling rest on a further run, with no atom moved and the spins started along c. All the others leave it out. In our tests on six compounds, our DFT code and VASP differed by 0.01 eV per atom on average in the coupling's effect on the formation energy.", "The hull is built from a list of measured and predicted phases of these elements, in the same method. Most of those were relaxed by a learned potential and then loosely by DFT, which in a few left the potential's cell as it was.", "In our tests the cohesive energies of 22 transition metals missed by 0.4 eV per atom on average, and a compound carries its elements' errors in proportion.", "The states at the Fermi level are averaged over about 0.1 eV.", "A label such as O1 counts that element's sites, in the structure's order.", "The formation energy is relative to fcc Al, fcc Ir and O₂ molecules.", "Our list of phases has no other structure of this formula, so none was compared.", "Without a U, r²SCAN can turn an insulating oxide or halide with moments into a metal.", "The magnetic orders were compared without spin–orbit coupling, which is strong on Ir, and can change which is lowest.", "r²SCAN can give a metal moments that are too large, or that the real one lacks, and can choose the wrong order."], "caution": "Some of these results are doubtful; see the notes after them.", "values": {"formation_energy_eV_per_atom": -1.879, "energy_above_hull_meV_per_atom": 0, "cohesive_energy_eV_per_atom": 5.56, "band_gap_eV": 0.0, "states_at_fermi_level_per_eV_per_atom": 0.19, "unenhanced_sommerfeld_coefficient_mJ_per_K2_per_mol_of_atoms": 0.44, "density_g_per_cm3": 8.05, "volume_Å3_per_atom": 9.74, "magnetic_order": "antiferromagnetic", "kind_of_order_is_decided_in_this_method": false, "net_moment_μB_per_formula_unit": 0.0, "formation_energy_with_spin_orbit_eV_per_atom": -1.897, "band_gap_with_spin_orbit_eV": 0.0, "states_at_fermi_level_with_spin_orbit_per_eV_per_atom": 0.21, "dimensions_of_bonding": 3, "is_polar": true, "nearest_neighbours_Å": {"Al–O": 1.86, "Ir–O": 1.91}, "neighbours": {"Al": "6 O (2 at 1.86, 2 at 1.89 and 2 at 1.94 Å) [AlO₆ octahedron, angles 77 to 99°]", "Ir": "6 O (2 at 1.91, 2 at 1.96 and 2 at 1.97 Å) [IrO₆ octahedron, angles 76 to 103°]", "O1": "2 Ir at 1.91 and 1.97 Å and 1 Al at 1.94 Å", "O2": "2 Al at 1.86 and 1.89 Å and 1 Ir at 1.96 Å"}, "shortest_distances_of_other_pairs_Å": {"Al–Ir": 2.9, "Al–Al": 3.47, "Ir–Ir": 3.47}, "lowest_mixture_of_other_formulas": [{"formula": "IrO2", "space_group": "P4_2/mnm", "share_of_atoms": 0.5, "formation_energy_eV_per_atom": -0.949, "structure_is_from": "the Materials Project"}, {"formula": "Al2O3", "space_group": "R-3c", "share_of_atoms": 0.417, "formation_energy_eV_per_atom": -3.308, "structure_is_from": "the Materials Project"}, {"formula": "O2", "space_group": "C2/m", "share_of_atoms": 0.083, "formation_energy_eV_per_atom": -0.028, "structure_is_from": "the Materials Project"}], "energy_above_that_mixture_meV_per_atom": -23}, "structure": {"cell": {"a": 6.26, "c": 5.964}, "sites": [["Al", "4a", 0, 0, 0], ["Ir", "4a", 0, 0, 0.4859], ["O", "8b", 0, 0.1943, 0.7458], ["O", "8b", 0, 0.1986, 0.232]], "relaxed_in": "r²SCAN", "before_relaxation": {"source": "a calculated one from the Alexandria database", "space_group": "I4_1md", "cell": {"a": 6.33, "c": 6.026}, "sites": [["Al", "4a", 0, 0, 0], ["Ir", "4a", 0, 0, 0.4853], ["O", "8b", 0, 0.194, 0.7453], ["O", "8b", 0, 0.1991, 0.2307]]}}, "notes_on_the_results": {"notes": ["The relaxed crystal is itself among the listed phases, one from Alexandria.", "The magnetic order is undecided, since the lowest states are too close to rank with confidence.", "It has no gap, as the valence and conduction bands overlap, by at least 0.62 eV.", "With spin–orbit coupling it has no gap, as the valence and conduction bands overlap by at least 0.53 eV. Without it there is none, as they overlap by at least 0.62 eV. The two overlaps come from different k-points, so a change in them needn't all be the coupling's.", "By the formula's charges, its Ir has four 5d electrons, and in an octahedron spin–orbit coupling usually leaves such an ion with no moment (J = 0). So the real crystal may well have no moments on Ir, and no order of them. In our tests K₂OsBr₆ and Ba₂YIrO₆ kept their moments even with the coupling, though both are really non-magnetic (Warzanowski et al., doi:10.1103/PhysRevB.108.125120, 2023; and Hammerath et al., arXiv:1707.06027, 2017).", "Spin–orbit coupling takes its largest spin moment from 0.31 to 0.17 μB.", "The run with the coupling was started afresh, and also from larger moments. The starts ended within 0.1 meV per atom of each other, and the first is given.", "With spin–orbit coupling, Ir's spin density can point many ways within each atom, and r²SCAN has no unique form for that. The run with it takes the locally collinear form, which follows the spin's direction at each point. The gap and Ir's spin can depend strongly on that choice, and on the code. The projected form, which is our DFT code's default and takes only the spin along one axis, tends to give narrower gaps, and the multicollinear form wider ones. None is known to be the most accurate. We haven't tested this form's energies or densities of states against another code."]}, "run_times": {"relaxation_and_ground_state": ["The learned potential PET-MAD, first guess at the structure, which DFT may not use (12 atoms): 12 s on 4 vCPUs (Intel Xeon).", "Our DFT code, r²SCAN single point, 6 runs (12 atoms): from 7 s (72 k-points, spin-polarised) to 19 s (9×9×9 k-mesh) on 4 vCPUs, summing to 75 s.", "Our DFT code, r²SCAN single point, 5 runs (spin-polarised): from 14 s (24 atoms, 96 k-points, light settings) to 17 s (12 atoms, 9×9×9 k-mesh) on 16 vCPUs (AMD EPYC), summing to 74 s.", "Our DFT code, r²SCAN relaxation, 2 runs (12 atoms, 7×7×7 k-mesh): 8 s (6 steps) and 19 s (spin-polarised, 5 steps) on 16 vCPUs (AMD EPYC).", "Our DFT code, r²SCAN single point with band energies, 4 runs (12 atoms, 9×9×9 k-mesh, spin-polarised): from 15 s (bands at 18 k-points) to 46 s (bands at 1,035 k-points) on 16 vCPUs (AMD EPYC), summing to 2.0 min.", "Our DFT code, r²SCAN single point with band energies (12 atoms, 192 k-points, bands at 16 k-points, with the density of states on a finer mesh, spin-polarised): 4.9 min on 4 vCPUs (Intel Xeon).", "Our DFT code, r²SCAN+SOC single point with band energies, 2 runs (12 atoms, 192 k-points, bands at 16 k-points, with a search for the band edges over many further k-points, with the density of states on a finer mesh): 4.2 to 13 min each on 4 vCPUs (Intel Xeon).", "Together these used 2.6 vCPU-hours."]}}